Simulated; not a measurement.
{"formula": "CuSc2InS4", "space_group": "Cmcm", "property": "relaxed structure and formation energy", "method": {"name": "r²SCAN", "program": "dft", "known_error": "On compounds other than oxides and halides in our tests, it missed measured formation enthalpies by 0.06 eV per atom and volumes by 1.6% on average. Its competing phases and elements may have used any of our builds. Put on one zero, their energies agreed within 0.13 meV per atom in nine of ten, but about one magnetic run in fifty ended in another state."}, "notes": ["A learned potential took the relaxation's first steps, and DFT finished it. No distortion of lower symmetry was looked for, except any that an order of spins or orbitals brings, so the crystal may be unstable against one.", "The hull is built from a list of measured and predicted phases of these elements, in the same method. Most of those were relaxed by a learned potential and then loosely by DFT, which in a few left the potential's cell as it was.", "In our tests the cohesive energies of 22 transition metals missed by 0.4 eV per atom on average, and a compound carries its elements' errors in proportion.", "A label such as S1 counts that element's sites, in the structure's order.", "Our list of phases has no other structure of this formula, so none was compared.", "r²SCAN puts Cu's and Ag's filled d levels too high, so such a compound's gap is typically 0.6 to 1.1 eV too narrow, and can close."], "caution": "Some of these results are doubtful; see the notes after them.", "values": {"formation_energy_eV_per_atom": -1.473, "energy_above_hull_meV_per_atom": 77, "cohesive_energy_eV_per_atom": 4.74, "band_gap_eV": 0.28, "gap_is_direct": false, "least_direct_gap_eV": 0.53, "density_g_per_cm3": 4.08, "volume_Å3_per_atom": 20.15, "magnetic_order": "none", "dimensions_of_bonding": 3, "is_polar": false, "nearest_neighbours_Å": {"Cu–S": 2.27, "Sc–S": 2.57, "In–S": 2.96}, "neighbours": {"Cu": "4 S (2 at 2.27 and 2 at 2.29 Å) and 4 Sc at 3.13 Å [CuS₄ tetrahedron, angles 108 to 116°]", "Sc": "6 S at 2.57 to 2.68 Å and 2 Cu at 3.13 Å [ScS₆ octahedron, angles 81 to 95°]", "In": "6 S (2 at 2.96 and 4 at 3.17 Å) [distorted InS₆ trigonal prism; 2 more S at 3.60 Å]", "S1": "4 Sc at 2.68 Å", "S2": "2 Cu at 2.29 Å (110° apart), 2 Sc at 2.61 Å and 2 In at 2.96 Å", "S3": "1 Cu at 2.27 Å, 3 Sc (2 at 2.57 and 1 at 2.62 Å) and 2 In at 3.17 Å"}, "shortest_distances_of_other_pairs_Å": {"Cu–In": 3.46, "Cu–Cu": 3.75, "Sc–Sc": 3.75, "In–In": 3.75}, "lowest_mixture_of_other_formulas": [{"formula": "Sc2S3", "space_group": "Fddd", "share_of_atoms": 0.625, "formation_energy_eV_per_atom": -2.197, "structure_is_from": "the Materials Project"}, {"formula": "InS", "space_group": "P6_3/mmc", "share_of_atoms": 0.25, "formation_energy_eV_per_atom": -0.707, "structure_is_by_analogy": true}, {"formula": "Cu", "share_of_atoms": 0.125}], "energy_above_that_mixture_meV_per_atom": 77}, "structure": {"cell": {"a": 3.753, "b": 12.985, "c": 13.232}, "sites": [["Cu", "4c", 0, 0.1678, 0.25], ["Sc", "8f", 0, 0.3671, 0.5633], ["In", "4c", 0, 0.8912, 0.25], ["S", "4a", 0, 0, 0], ["S", "4c", 0, 0.5671, 0.25], ["S", "8f", 0, 0.2609, 0.105]], "relaxed_in": "r²SCAN", "before_relaxation": {"source": "a calculated one from the Alexandria database", "space_group": "Cmcm", "cell": {"a": 3.759, "b": 13.064, "c": 13.291}, "sites": [["Cu", "4c", 0, 0.1675, 0.25], ["Sc", "8f", 0, 0.3682, 0.5643], ["In", "4c", 0, 0.888, 0.25], ["S", "4a", 0, 0, 0], ["S", "4c", 0, 0.5657, 0.25], ["S", "8f", 0, 0.2601, 0.1041]]}}, "notes_on_the_results": {"notes": ["With a gap as narrow as this crystal's, r²SCAN can put the wrong valley lowest, as it does in Ge.", "Through its 4 S, Cu shares edges with 4 Sc and 3 In, and corners with 2 Cu (Cu–S–Cu 110°), 2 Sc and 2 In. Through its 6 S, Sc shares edges with 2 Cu, 5 Sc and 1 In, and corners with 1 Cu, 3 Sc (Sc–S–Sc 142 to 180°) and 6 In. Through its 6 S, In shares faces with 2 In, edges with 3 Cu and 2 Sc, and corners with 2 Cu and 12 Sc.", "The formation energy is relative to fcc Cu, hcp Sc (ferromagnetic in r²SCAN, unlike the real metal; the moments lower that metal by about 40 meV per Sc atom), tetragonal In and orthorhombic S₈.", "The InS in the mixture lies 5 meV per atom below a measured form, which is in space group Pnnm (COD 1540925).", "No moments survive from a start with parallel spins.", "The band gap is indirect, from Γ to the zone-boundary point k = (0, 1, 0). The least direct gap lies at Γ. Here k is in the reciprocal axes of the conventional cell."]}, "run_times": {"relaxation_and_ground_state": ["The learned potential PET-MAD, first guess at the structure, which DFT may not use (16 atoms): 18 s on 4 vCPUs (AMD EPYC).", "r²SCAN single point, 4 runs (16 atoms): from 8 s (48 k-points, light settings) to 23 s (160 k-points) on 4 vCPUs (AMD EPYC), summing to 68 s.", "r²SCAN relaxation, 2 runs (16 atoms): 6 s (180 k-points, 2 steps) and 14 s (80 k-points, 7 steps) on 16 vCPUs (AMD EPYC).", "r²SCAN single point with band energies (16 atoms, 80 k-points, bands at 90 k-points): 13 s on 16 vCPUs (AMD EPYC).", "r²SCAN single point with band energies (16 atoms, 80 k-points, bands at 8 k-points): 13 s on 4 vCPUs (AMD EPYC).", "Together these used 15 vCPU-minutes."]}}